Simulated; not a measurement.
{"material": "GaN with Dy on 16.7% of the cation sites, stress-free", "series": ["GaN with 8 X on cation sites, in a cell of 48 formula units, stress-free: the element X changes", "GaN with n Dy on cation sites, in a cell of 48 formula units, stress-free: the number n changes"], "method": "Plane-wave PAW DFT in our DFT code, with static nuclei, in a neutral periodic cell of 48 formula units, Ga40Dy8N48. Structures were searched with the learned potential PET-MAD, which also proposed the steps, and relaxed on r²SCAN+rVV10's forces at the k-point (¼, ¼, ¼). Values in r²SCAN, PBEsol and LDA are each relaxed again in that functional, on its own lattice, and HSE06's are single points on the r²SCAN+rVV10 structures. Energies, gaps and charges are taken on four k-points that include Γ, after a search for lower electronic states, which also tries spin in the main method, and in the others if the gap is narrow. A gap is between the last filled and the first empty level there, a defect's included. The smooth cutoff is centred at 570 eV, or 510 eV in HSE06. The cell's size and c/a are free, and it keeps its hexagonal or cubic shape. The cations are in one fixed quasi-random arrangement. The 4f shell of Dy is held in the core. Coordinations are Hoppe's effective ones, with their weighted bond lengths. The layered structure is the wurtzite's own cell, relaxed with each column's mean buckling held at zero, so it needn't be a minimum. Rock salt and zinc blende have a quasi-random arrangement of their own. Two cells' levels are lined up by the mean electrostatic potential at their N atoms. There is no vibrational, surface or interface energy.", "known_errors": ["The checks against measurements give mean differences, for r²SCAN+rVV10 unless another method is named. Our marks were set beforehand. A value's is in brackets, and changes between compositions or stresses have to be within 50% of their size, with 80% going the right way.", "The lattice constant a, against AlScN and GaScN films: 0.8% off on 13 values (mark 1%); the changes are 31% off; 9 of 9 go the right way. This met our marks.", "The ratio c/a, against AlScN, AlBN, GaScN and ZnMgO films: 0.9% off on 20 values (mark 1.5%); the changes are 33% off; 12 of 12 go the right way. This met our marks.", "The HSE06 gap, against AlScN, AlBN, AlYN and ZnMgO films: 12% off on 13 values (mark 10%); the changes are 39% off; 7 of 8 go the right way. This missed our marks.", "The dopant's share past which rock salt is lower than wurtzite, against where it first appears in films: 33% off on 4 values (mark 25%). This missed our marks. It's 49% against 35 to 40% in AlScN, 37% against 58% in ZnMgO, and 19% against 30% in AlCrN.", "Other dopants weren't checked, nor the effects of vacancies or strain.", "VASP's r²SCAN+rVV10 differs by 1% on 7 energies (of 339 meV per formula unit on average).", "In undoped crystals, on 33 energies (of 350 meV per formula unit on average), the differences from the RPA are 3% for r²SCAN+rVV10, 5% for r²SCAN, 9% for PBEsol, 6% for LDA and 4% for HSE06.", "A doped cell's stress-free phases are searched twice, the second time harder. So a lower form may remain.", "Another quasi-random arrangement of the dopants changed 36 energies between phases by 5% on average, and 27 meV per formula unit at most."], "doubts": ["Some of these results are doubtful; see the notes after them."], "energy_over_the_wurtzite_phase_meV_per_formula_unit": {"layered hexagonal (held flat)": {"r²SCAN+rVV10": 366.3, "r²SCAN": 372.4, "PBEsol": 339.0, "LDA": 351.6, "HSE06": 369.6, "methods_agree_on_the_sign": "yes"}, "rock salt": {"r²SCAN+rVV10": 630.7, "PBEsol": 593.3, "LDA": 605.0, "HSE06": 684.2, "methods_agree_on_the_sign": "yes among these, but there is no value in r²SCAN"}, "zinc blende": {"r²SCAN+rVV10": 45.0, "r²SCAN": 45.0, "PBEsol": 40.5, "LDA": 40.3, "HSE06": 50.7, "methods_agree_on_the_sign": "yes"}}, "lowest_of_these": {"r²SCAN+rVV10": "wurtzite", "r²SCAN": "wurtzite", "PBEsol": "wurtzite", "LDA": "wurtzite", "HSE06": "wurtzite"}, "changes": {"from": "GaN, stress-free", "the layered hexagonal (held flat) phase's energy over the wurtzite phase's, in meV per formula unit": {"r²SCAN+rVV10": -123.9, "r²SCAN": -123.0, "PBEsol": -129.1, "LDA": -135.4, "HSE06": -120.1, "methods_agree_on_the_sign": "yes"}, "the rock salt phase's energy over the wurtzite phase's, in meV per formula unit": {"r²SCAN+rVV10": -260.6, "PBEsol": -267.2, "LDA": -275.6, "HSE06": -270.9, "methods_agree_on_the_sign": "yes among these, but there is no value in r²SCAN"}, "the zinc blende phase's energy over the wurtzite phase's, in meV per formula unit": {"r²SCAN+rVV10": 31.3, "r²SCAN": 31.0, "PBEsol": 28.9, "LDA": 29.5, "HSE06": 31.8, "methods_agree_on_the_sign": "yes"}, "the wurtzite phase's gap, in eV": {"r²SCAN+rVV10": -0.05, "r²SCAN": -0.04, "PBEsol": -0.03, "LDA": -0.08, "HSE06": -0.1, "methods_agree_on_the_sign": "too close to tell"}, "the wurtzite phase's last filled and first empty levels, in eV": {"HSE06": [-0.38, -0.49]}}, "phases": {"wurtzite": {"search": "PET-MAD relaxed 51 starts, of which 51 kept this phase, and r²SCAN+rVV10 refined 2.", "r²SCAN+rVV10": {"a_A": 3.284, "c_A": 5.253, "c_over_a": 1.6, "mean_u": 0.3816, "least_and_most_buckling_of_a_column_A": [0.31, 0.72], "volume_per_cation_site_A3": 24.52, "by_element": {"Ga": {"coordination": 4.0, "bond_A": 1.959, "bader_charge_e": 1.64}, "Dy": {"coordination": 4.0, "bond_A": 2.219, "bader_charge_e": 1.91}, "N": {"coordination": 3.7, "bond_A": 1.978, "bader_charge_e": -1.68}}}, "r²SCAN": {"a_A": 3.291, "c_A": 5.266}, "PBEsol": {"a_A": 3.287, "c_A": 5.257}, "LDA": {"a_A": 3.256, "c_A": 5.21}, "gap_eV": {"r²SCAN+rVV10": 2.32, "r²SCAN": 2.32, "PBEsol": 1.86, "LDA": 2.05, "HSE06": 3.16}}, "layered hexagonal (held flat)": {"r²SCAN+rVV10": {"a_A": 3.419, "c_A": 4.756, "c_over_a": 1.391, "mean_u": 0.5, "least_and_most_buckling_of_a_column_A": [0.0, 0.0], "volume_per_cation_site_A3": 24.08, "by_element": {"Ga": {"coordination": 3.6, "bond_A": 1.961, "bader_charge_e": 1.66}, "Dy": {"coordination": 4.6, "bond_A": 2.245, "bader_charge_e": 1.91}, "N": {"coordination": 3.4, "bond_A": 1.985, "bader_charge_e": -1.7}}}, "r²SCAN": {"a_A": 3.419, "c_A": 4.807}, "PBEsol": {"a_A": 3.427, "c_A": 4.741}, "LDA": {"a_A": 3.396, "c_A": 4.692}, "gap_eV": {"r²SCAN+rVV10": 1.54, "r²SCAN": 1.54, "PBEsol": 1.11, "LDA": 1.33, "HSE06": 2.31}, "last_filled_and_first_empty_levels'_shifts_from_the_wurtzite_phase_eV": {"HSE06": [0.71, -0.14]}}, "rock salt": {"search": "PET-MAD relaxed 67 starts, of which 53 kept this phase, and r²SCAN+rVV10 refined 8.", "r²SCAN+rVV10": {"a_A": 4.433, "volume_per_cation_site_A3": 21.78, "by_element": {"Ga": {"coordination": 4.4, "bond_A": 2.036, "bader_charge_e": 1.65}, "Dy": {"coordination": 5.7, "bond_A": 2.375, "bader_charge_e": 1.96}, "N": {"coordination": 4.2, "bond_A": 2.061, "bader_charge_e": -1.7}}}, "PBEsol": {"a_A": 4.432}, "LDA": {"a_A": 4.39}, "gap_eV": {"r²SCAN+rVV10": 1.67, "PBEsol": 1.25, "LDA": 1.46, "HSE06": 2.4}, "last_filled_and_first_empty_levels'_shifts_from_the_wurtzite_phase_eV": {"HSE06": [0.6, -0.15]}}, "zinc blende": {"search": "PET-MAD relaxed 51 starts, of which 51 kept this phase, and r²SCAN+rVV10 refined 2.", "r²SCAN+rVV10": {"a_A": 4.613, "volume_per_cation_site_A3": 24.55, "by_element": {"Ga": {"coordination": 4.0, "bond_A": 1.96, "bader_charge_e": 1.63}, "Dy": {"coordination": 4.0, "bond_A": 2.211, "bader_charge_e": 1.88}, "N": {"coordination": 3.8, "bond_A": 1.979, "bader_charge_e": -1.67}}}, "r²SCAN": {"a_A": 4.624}, "PBEsol": {"a_A": 4.618}, "LDA": {"a_A": 4.575}, "gap_eV": {"r²SCAN+rVV10": 2.22, "r²SCAN": 2.22, "PBEsol": 1.77, "LDA": 1.97, "HSE06": 3.06}, "last_filled_and_first_empty_levels'_shifts_from_the_wurtzite_phase_eV": {"HSE06": [-0.04, -0.13]}}}, "r²SCAN+rVV10_structure_of_the_wurtzite_phase": {"cell_A": [[9.851, 0.0, 0.0], [0.0, 11.374, 0.0], [0.0, 0.0, 10.505]], "fractional_positions": {"Ga": "0.0019 0.0008 0.9997; 0.1626 0.2470 0.9980; 0.9976 0.1624 0.2487; 0.1613 0.4081 0.2470; 0.9931 0.0000 0.5002; 0.1559 0.2502 0.4990; 0.9971 0.1666 0.7493; 0.1627 0.4100 0.7528; 0.0082 0.5040 0.9962; 0.1572 0.7557 0.0024; 0.0031 0.6746 0.2502; 0.1572 0.9248 0.2477; 0.9943 0.4997 0.5069; 0.1553 0.7565 0.5006; 0.9964 0.6679 0.7490; 0.1571 0.9213 0.7535; 0.3278 0.9994 0.0020; 0.4986 0.2515 0.0052; 0.3288 0.1739 0.2453; 0.5080 0.4017 0.2512; 0.5062 0.2439 0.4947; 0.3287 0.1590 0.7527; 0.3296 0.4900 0.0147; 0.4982 0.7523 0.9985; 0.5037 0.9265 0.2529; 0.5086 0.7536 0.5082; 0.4992 0.9194 0.7496; 0.8339 0.2518 0.9945; 0.6705 0.1606 0.2546; 0.6751 0.9971 0.5023; 0.8337 0.2496 0.5054; 0.6689 0.1639 0.7439; 0.8405 0.4191 0.7541; 0.6646 0.4997 0.9995; 0.8435 0.7500 0.9971; 0.8396 0.9198 0.2538; 0.6764 0.5002 0.5109; 0.8352 0.7492 0.5061; 0.6760 0.6726 0.7531; 0.8411 0.9147 0.7474", "Dy": "0.3317 0.0044 0.4914; 0.5063 0.4021 0.7496; 0.3265 0.6724 0.2346; 0.3289 0.4919 0.4805; 0.3271 0.6712 0.7547; 0.6682 0.0023 0.9930; 0.8445 0.4128 0.2475; 0.6694 0.6738 0.2492", "N": "0.9974 0.0045 0.1862; 0.1584 0.2462 0.1842; 0.9946 0.1633 0.4382; 0.1334 0.4056 0.4300; 0.9976 0.0051 0.6871; 0.1634 0.2453 0.6891; 0.9979 0.1655 0.9361; 0.1668 0.4118 0.9410; 0.0254 0.5165 0.1792; 0.1465 0.7696 0.1836; 0.9968 0.6634 0.4394; 0.1438 0.9137 0.4314; 0.0039 0.5006 0.6945; 0.1433 0.7635 0.6853; 0.0036 0.6655 0.9345; 0.1645 0.9191 0.9411; 0.3304 0.0057 0.1964; 0.5043 0.2388 0.1906; 0.3289 0.1936 0.4288; 0.5287 0.4057 0.4410; 0.3265 0.9949 0.7023; 0.4964 0.2182 0.6766; 0.3323 0.1668 0.9421; 0.4949 0.4171 0.9585; 0.3357 0.4737 0.2063; 0.5009 0.7759 0.1779; 0.3324 0.6878 0.4552; 0.5210 0.9113 0.4379; 0.3198 0.4884 0.6896; 0.5185 0.7588 0.6925; 0.3273 0.6605 0.9750; 0.4797 0.9099 0.9330; 0.6720 0.9994 0.2038; 0.8321 0.2299 0.1795; 0.6729 0.1619 0.4421; 0.8338 0.4151 0.4588; 0.6725 0.9976 0.6956; 0.8332 0.2521 0.6922; 0.6637 0.1899 0.9272; 0.8383 0.4203 0.9454; 0.6546 0.4917 0.1818; 0.8521 0.7622 0.1815; 0.6698 0.6641 0.4598; 0.8349 0.9127 0.4423; 0.6855 0.5100 0.6968; 0.8373 0.7520 0.6914; 0.6689 0.6691 0.9446; 0.8536 0.9084 0.9311"}}, "notes_on_the_results": {"doubts": ["In r²SCAN, the rock salt phase distorted past our own limit of 0.40 Å rms. It ended 0.42 Å rms from that lattice's sites."]}, "run_times": ["one phase's search with PET-MAD, and its r²SCAN+rVV10 relaxations in our DFT code, 6 runs (96 atoms): 109 to 644 s each on 8 vCPUs (AMD EPYC, Intel Xeon).", "one route's r²SCAN+rVV10 relaxations and elastic bands in our DFT code, with starts and steps from PET-MAD (96 atoms): 768 s on 8 vCPUs (Intel Xeon).", "r²SCAN+rVV10 single points in our DFT code, with a search for lower electronic states and Bader charges (96 atoms): 1,435 s on 8 vCPUs (Intel Xeon).", "the phases, bands and saddle relaxed again in r²SCAN, in our DFT code, with steps from PET-MAD (96 atoms): 1,049 s on 8 vCPUs (Intel Xeon).", "r²SCAN single points in our DFT code, with a search for lower electronic states (96 atoms): 285 s on 8 vCPUs (AMD EPYC).", "the phases, bands and saddle relaxed again in PBEsol, in our DFT code, with steps from PET-MAD (96 atoms): 411 s on 8 vCPUs (Intel Xeon).", "PBEsol single points in our DFT code, with a search for lower electronic states (96 atoms): 1,464 s on 8 vCPUs (Intel Xeon).", "the phases, bands and saddle relaxed again in LDA, in our DFT code, with steps from PET-MAD (96 atoms): 428 s on 8 vCPUs (Intel Xeon).", "LDA single points in our DFT code, with a search for lower electronic states (96 atoms): 237 s on 8 vCPUs (AMD EPYC 9755).", "HSE06 single points in our DFT code, with a search for lower electronic states (96 atoms): 43 s on one H100."]}